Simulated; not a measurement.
{"formula": "BaAl(BO3)F2", "space_group": "P-62c", "property": "point defect", "of": {"defect": "Al vacancy"}, "method": {"name": "HSE06 supercell at one k-point, with the atoms held where r²SCAN left them after a search in PBEsol, and corrected for its size", "program": "VASP 6.6.1, with our DFT code for the band gap and the permittivities, and pydefect 0.10.1 for the correction", "known_error": "This sort of defect wasn't checked systematically, but donors' levels deeper than 0.1 eV were 0.3 eV from measured ones on average, and anion vacancies' 0.5 eV."}, "notes": ["Charges from +3 to −3 were calculated, in a supercell of 64 atoms whose images lie 9.8 Å apart. There, at one mean-value k-point, away from Γ, VASP relaxed 37 defect structures with PBEsol, and then, with r²SCAN, the best at each charge that the defect held. A relaxation stops, often at its first step in the second functional, once it is predicted to gain under 4 meV more in the first or 8 meV in the second, and that gain is counted. One that runs out of steps may have up to 50 meV left. The size correction (after Kumagai and Oba) uses a static permittivity of 8.7 to 9.3 by axis.", "At a charge of −1 or above, the vacancy's holes can bond the anions around it in many ways. So further starting structures brought those anions together, or moved one towards the empty site. The most promising new structures, if any, were also relaxed in r²SCAN, and count where it finds them clearly lower. A still lower one isn't ruled out.", "Each charge's spin was chosen at a k-point that splits degenerate levels, and in PBEsol unless another came close there, so a higher one may be the true one. Only the nearest neighbours are listed, so longer bonds may be left out.", "The remaining notes are on the crystal's structure and ground state.", "The gap in r²SCAN is typically 20 to 30% too narrow, by our tests."], "caution": "Some of these results are doubtful; see the notes after them.", "values": {"host_band_gap_eV": 8.3, "stable_charges": [2, 1, 0, -2, -3], "further_charges_may_be_stable": true, "transition_levels": [{"charges": "+2/+1", "above_valence_band_eV": 0.77, "below_conduction_band_eV": 7.54}, {"charges": "+1/0", "above_valence_band_eV": 1.06, "below_conduction_band_eV": 7.24}, {"charges": "0/-2", "above_valence_band_eV": 2.38, "below_conduction_band_eV": 5.92}, {"charges": "-2/-3", "above_valence_band_eV": 3.17, "below_conduction_band_eV": 5.13}]}, "structure": {"cell": {"a": 4.887, "c": 9.373}, "sites": [["Ba", "2a", 0, 0, 0], ["Al", "2c", "1/3", "2/3", 0.25], ["B", "2d", "2/3", "1/3", 0.25], ["O", "6h", 0.3829, 0.0555, 0.25], ["F", "4f", "1/3", "2/3", 0.0538]], "relaxed_in": "r²SCAN", "starting_structure": "a measured one from the Crystallography Open Database"}, "ground_state": {"method": "r²SCAN", "program": "our DFT code", "energy_above_hull_meV_per_atom": 0, "magnetic_order": "none"}, "notes_on_the_results": {"notes": ["VASP then ran HSE06 on seven of the defect's structures and on the perfect cell, with the atoms held. Those are the states that were stable in r²SCAN or might become so, and the hybrid hasn't tested any other charge. The valence-band top is the perfect cell's highest level, moved by r²SCAN's step from its k-point to the true top, and the gap of 8.3 eV is HSE06's by our DFT code.", "As the Fermi level rises through the gap, the defect's charge goes from +2 to +1, then 0, then −2, then −3. (+2/+1) lies 0.77 eV above the valence-band top and 7.54 eV below the conduction-band bottom. (+1/0) lies 1.06 eV above the valence-band top and 7.24 eV below the conduction-band bottom. (0/−2) lies 2.38 eV above the valence-band top and 5.92 eV below the conduction-band bottom. It takes more than one electron at once, but there the charge −1 lies 0.01 eV higher, so near that a negative U isn't shown. (−2/−3) lies 3.17 eV above the valence-band top and 5.13 eV below the conduction-band bottom.", "Counting from the valence-band top, the study from r²SCAN's energies, in the same gap, has (+2/+1) at 0.96 eV; (+1/0) at 1.01 eV; (0/−1) at 2.16 eV; (−1/−2) at 2.59 eV; (−2/−3) at 3.43 eV.", "At a charge of −3, its 3 nearest O (at first 1.79 Å away) move about 0.25 Å outwards, and its 2 nearest F (at first 1.84 Å away) move about 0.55 Å outwards. At a charge of −2, with one unpaired electron and 59% of the atoms' spin on one O, its 3 nearest O (at first 1.79 Å away) move by 0.1 to 0.7 Å outwards, and its 2 nearest F (at first 1.84 Å away) move about 0.5 Å outwards. At a charge of 0, with three unpaired electrons and 77% of the atoms' spin on three O, its 3 nearest O (at first 1.79 Å away) move about 0.2 Å outwards, and its 2 nearest F (at first 1.84 Å away) move about 0.3 Å outwards. At a charge of +1, with two unpaired electrons and 79% of the atoms' spin on two O, one O atom nearby moves 1.9 Å, into the empty site, and then has 1 O at 1.36 Å. At a charge of +2, with one unpaired electron and 77% of the atoms' spin on one O, one O atom nearby moves 1.9 Å, into the empty site, and then has 1 O at 1.33 Å.", "At a charge of +3, HSE06 leaves a force of 1.4 eV/Å, net of any in the perfect cell, on an atom of a localised state that misses being stable by 0.12 eV, so that state might gain up to some tenths of an eV by relaxing.", "In the study in r²SCAN, the last hole at a charge of +2 and +1 is bound hardly more deeply, if at all, than one that traps itself in the perfect crystal, which gains 1.19 eV with its self-interaction avoided. So it may belong or pass to the host, and those charges may not be stable. HSE06 often makes so wide a gap too narrow, by a few tenths of an eV or, in the widest, by over 2 eV, so levels may lie further from one edge or both than is given, and one just inside the true gap may be missed.", "The remaining notes are on the crystal's structure and ground state.", "The crystal's relaxation began in space group P-6 with 16 atoms in the primitive cell, and ended within 0.03 Å of the higher symmetry of space group P-62c."]}, "run_times": {"this_property": ["Our DFT code, r²SCAN single point (16 atoms, 75 k-points): 14 s on 4 vCPUs (AMD EPYC).", "Our DFT code, HSE06 single point with band energies (16 atoms, 32 k-points, bands at 2 k-points): 30 s on 16 vCPUs (AMD EPYC).", "Our DFT code, r²SCAN single point with band energies (16 atoms, 108 k-points, bands at 4 k-points): 13 s on 4 vCPUs (AMD EPYC).", "Our DFT code, r²SCAN DFPT Γ-point phonons, permittivity and Born charges with their ground state (16 atoms, 75 k-points, further k-points of its own for the field's response): 26 s on 16 vCPUs (AMD EPYC).", "pydefect, finite-size charge corrections, 52 runs: 1 to 4 s each on 4 vCPUs (AMD EPYC), summing to 2.1 min.", "Its runs, timed or not, include those on the perfect crystal, and the semilocal search for the defect's structures."]}}